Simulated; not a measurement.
{"material": "amorphous SiO₂/largely crystalline HfO₂ with an oxide layer of 50% Ga and 50% Ti", "family": "dipole layers between amorphous silica and largely crystalline hafnia", "design": {"dopant": "Ga", "codopant": "Ti", "share": 50}, "added_cations_1e14_per_cm2": {"Ga": 3.63, "Ti": 3.63}, "method": "Learned potentials made this structure. NEP89 quenched the two films, and PET-MAD relaxed them, and then, with every mass set to 25 u, melted the middle of the stack at 5000 K, held it at 3200 K for 4.5 ps, cooled it to 1400 K in 9 ps and then to 100 K, and relaxed it. r²SCAN at 500 eV (PAW, Γ point, dipole correction) then relaxed it for up to 12 steps, towards 0.12 eV/Å. Atoms tagged 0 stayed where the potentials put them, and those tagged 2 moved as one body. The undoped stacks' and crystalline oxides' values were calculated beforehand in the DFT code, with the same PAW files. A threshold shift is the vacuum step of a blank, which is the same stack with a layer of HfO₂, less this stack's.", "check_against_measurements": "This method missed its check: for six elements, differences between mean shifts were 0.32 V off, where 0.25 was allowed and predicting no change gives 0.44. That supports a large change's direction, and not its size. The other quantities are unchecked. No measured shift was compared for Ga. Measured with Ti alone, in other stacks: about +0.25 V for 1 nm of its oxide (Maeng et al., Applied Physics Letters 96, 082905, 2010).", "limits": "There is no silicon channel, gate metal or fixed charge, and the layer was put at the interface by hand. The potentials have no explicit long-range electrostatics. PET-MAD's energies favour large dipoles more than r²SCAN's do, so it probably exaggerates differences between layers. The slab's free faces can set its gap. The melt's height is fixed by an assumed volume for each oxide, which the added thickness mostly repeats.", "note": "This is one small glass. Its step scatters from glass to glass by 0.6 to 1.2 V, depending on the layer, so only the mean of many is a prediction. A state's shares are as the DFT code divides it among the atoms, and another division would give other shares.", "zero_of_the_shifts": "The blank only adds HfO₂ to HfO₂, which should shift nothing, yet its vacuum step lies 0.26 ± 0.05 V from that of the stack with no layer, for an unknown cause. So the zero of these shifts is unsure by about that much, and those from the blank were mostly more negative than the measured ones.", "threshold_shift_of_all_cells_V": {"mean": 0.102, "standard_error": 0.063, "cells": 127, "mean_from_the_stack_with_no_layer": 0.364}, "r2SCAN": {"vacuum_step_hafnia_less_silica_eV": -0.867, "slab_gap_eV": 3.223, "highest_filled_state_shares": {"Si": 0.0, "O": 0.94, "Hf": 0.06, "Ga": 0.0, "Ti": 0.0}, "lowest_empty_state_shares": {"Si": 0.0, "O": 0.2, "Hf": 0.06, "Ga": 0.01, "Ti": 0.73}, "threshold_shift_V": -0.917, "largest_force_left_eV_per_angstrom": 0.313, "dopants": {"Ga": {"effective_coordination_number": 4.27, "oxygen_bond_angstrom": 1.889, "share_of_its_oxygens_on_Si": 0.12, "share_of_its_oxygens_on_Hf": 0.88}, "Ti": {"effective_coordination_number": 4.25, "oxygen_bond_angstrom": 1.857, "share_of_its_oxygens_on_Si": 0.41, "share_of_its_oxygens_on_Hf": 0.53}}, "Si_O_Si_bridges": 39, "oxygens_on_one_Si": 17, "O_O_bonds": 0}, "structure_from_the_learned_potentials": {"cell_angstrom": [10.5, 10.5, 29.0], "elements": "Si Si Si O O Si O Si O O O O O Si O Si O Si O O O Si O O Si O O O O O Si Si Si O Si Si O Si O O O O Si O Si O O O O O Si Si O O O Si Si O O O Si O O Si O O O O O O O O O O Hf O Hf Hf Hf O O Hf O O O O O O Hf Hf O Hf Hf O O Hf Hf O O Hf Hf Hf O O O Hf O Hf O Hf Hf O O O O O Hf O O Hf O O O O O O O O O O Hf O O O O O Hf O O Hf O O O Hf O O O O Ga O Ga O O Ga Ga O O Ti O Ti O Ti Ti O O O", "tags": "0111111110000101010111011111001000110011111001111100000000010000100101112111222211211221122121221212212121112212111211221111212112112221212222211111111111111111111111", "positions_angstrom": [[6.223, 4.49, 6.598], [6.478, 4.582, 9.613], [8.385, 2.628, 10.745], [0.748, 6.447, 17.599], [9.337, 7.398, 13.244], [1.404, 5.628, 10.81], [0.928, 5.013, 9.401], [9.798, 5.834, 13.282], [0.316, 5.627, 12.016], [4.187, 0.811, 5.947], [7.568, 8.087, 6.049], [6.368, 3.982, 8.126], [7.666, 4.291, 5.85], [5.957, 8.118, 15.533], [9.73, 7.758, 7.53], [5.469, 10.458, 11.55], [4.166, 2.169, 8.141], [8.712, 9.434, 16.181], [9.373, 4.705, 7.784], [5.818, 0.951, 12.753], [3.567, 1.637, 14.219], [1.738, 10.036, 12.448], [4.89, 8.663, 6.402], [2.61, 9.587, 13.676], [9.466, 8.444, 12.04], [4.368, 6.432, 12.42], [5.992, 7.828, 13.962], [7.485, 8.341, 16.044], [3.679, 10.112, 8.241], [10.27, 10.38, 7.258], [7.412, 0.089, 9.368], [9.988, 9.17, 8.271], [6.169, 7.696, 6.858], [6.127, 0.39, 8.423], [5.426, 7.656, 12.472], [4.241, 5.04, 11.559], [9.416, 6.224, 5.5], [9.2, 7.764, 5.995], [9.651, 3.406, 10.122], [2.677, 4.796, 11.304], [4.783, 9.076, 12.034], [0.625, 8.805, 11.839], [1.544, 8.66, 10.352], [8.571, 9.499, 8.949], [10.389, 3.931, 8.797], [4.767, 3.767, 12.365], [8.248, 1.39, 9.711], [7.61, 5.743, 9.575], [1.968, 7.131, 10.433], [6.645, 7.309, 11.49], [9.216, 4.729, 6.154], [3.746, 9.859, 6.621], [6.428, 7.874, 8.481], [5.076, 3.48, 5.992], [2.205, 9.547, 6.08], [0.645, 10.102, 5.924], [0.906, 2.618, 6.255], [0.977, 9.071, 8.892], [0.717, 1.18, 5.452], [5.066, 5.157, 10.164], [3.995, 2.358, 6.521], [5.842, 6.102, 6.56], [2.51, 2.918, 6.129], [4.596, 0.791, 8.904], [4.574, 0.847, 10.502], [0.59, 2.769, 7.875], [10.373, 3.712, 5.578], [2.446, 9.87, 10.962], [10.183, 8.895, 5.229], [8.812, 9.862, 12.281], [6.746, 9.901, 10.678], [7.0, 3.451, 10.632], [9.846, 4.657, 21.948], [0.944, 3.015, 19.787], [5.924, 0.437, 17.353], [3.212, 5.333, 17.504], [1.097, 0.522, 22.242], [6.346, 8.43, 23.338], [2.842, 3.184, 23.341], [6.346, 9.904, 21.949], [8.567, 3.431, 18.853], [9.953, 10.112, 19.125], [6.345, 1.932, 21.756], [9.068, 2.232, 14.994], [1.167, 0.378, 20.121], [4.594, 1.887, 23.714], [1.096, 1.892, 23.714], [3.728, 0.407, 19.696], [6.642, 8.461, 20.007], [9.845, 3.186, 23.341], [2.847, 9.907, 21.955], [8.595, 2.3, 17.038], [6.342, 3.182, 23.34], [0.946, 5.752, 20.081], [1.096, 7.14, 23.714], [9.849, 8.435, 23.343], [2.822, 9.14, 19.883], [2.846, 1.934, 21.755], [5.655, 4.78, 17.901], [4.595, 0.52, 22.24], [4.593, 5.769, 22.234], [4.548, 6.57, 18.581], [6.349, 7.18, 21.752], [4.391, 5.602, 20.178], [8.091, 1.887, 23.712], [9.466, 0.848, 13.461], [6.344, 2.976, 14.662], [4.507, 3.378, 17.074], [8.097, 7.137, 23.707], [1.095, 5.774, 22.238], [7.527, 5.135, 18.435], [1.092, 4.334, 23.767], [5.187, 9.579, 15.821], [7.88, 0.284, 16.7], [10.01, 1.335, 18.033], [4.594, 4.328, 23.762], [3.353, 0.005, 15.318], [0.852, 8.531, 19.355], [9.852, 1.936, 21.757], [2.846, 8.433, 23.341], [6.507, 7.071, 18.628], [3.159, 3.083, 18.587], [6.502, 2.334, 17.41], [8.59, 0.76, 20.103], [8.094, 4.33, 23.763], [8.296, 5.858, 20.148], [9.848, 9.907, 21.954], [9.842, 9.008, 17.271], [8.497, 4.886, 13.239], [6.345, 4.654, 21.949], [9.944, 6.981, 19.439], [8.31, 4.351, 16.329], [4.597, 7.135, 23.707], [2.844, 7.184, 21.754], [9.856, 7.186, 21.755], [0.356, 3.939, 17.167], [8.094, 5.769, 22.236], [8.906, 6.355, 17.708], [2.842, 4.656, 21.952], [8.095, 0.519, 22.241], [4.598, 9.577, 23.766], [8.094, 9.579, 23.766], [1.098, 9.582, 23.771], [1.637, 4.558, 18.608], [4.592, 8.273, 20.015], [2.332, 7.311, 15.559], [8.664, 8.605, 19.725], [8.612, 2.202, 12.264], [2.484, 1.829, 19.803], [4.181, 1.308, 16.774], [9.686, 2.368, 19.883], [5.084, 6.963, 16.243], [3.06, 8.068, 18.09], [7.994, 3.703, 14.483], [3.544, 5.953, 15.719], [10.489, 5.608, 14.743], [0.813, 0.798, 12.764], [7.501, 7.471, 9.924], [3.985, 4.239, 15.331], [5.028, 2.463, 13.56], [1.879, 9.92, 16.486], [10.045, 5.386, 16.495], [1.6, 8.162, 16.965], [6.266, 10.08, 18.994], [9.424, 9.892, 14.84], [9.237, 7.744, 10.609]]}, "structure_after_r2SCAN": {"cell_angstrom": [10.5, 10.5, 29.0], "elements": "Si Si Si O O Si O Si O O O O O Si O Si O Si O O O Si O O Si O O O O O Si Si Si O Si Si O Si O O O O Si O Si O O O O O Si Si O O O Si Si O O O Si O O Si O O O O O O O O O O Hf O Hf Hf Hf O O Hf O O O O O O Hf Hf O Hf Hf O O Hf Hf O O Hf Hf Hf O O O Hf O Hf O Hf Hf O O O O O Hf O O Hf O O O O O O O O O O Hf O O O O O Hf O O Hf O O O Hf O O O O Ga O Ga O O Ga Ga O O Ti O Ti O Ti Ti O O O", "tags": "0111111110000101010111011111001000110011111001111100000000010000100101112111222211211221122121221212212121112212111211221111212112112221212222211111111111111111111111", "positions_angstrom": [[6.223, 4.49, 6.598], [6.553, 4.52, 9.629], [8.47, 2.55, 10.65], [1.43, 6.152, 17.488], [9.432, 7.168, 13.178], [1.516, 5.562, 10.736], [1.036, 4.936, 9.336], [9.986, 5.637, 13.25], [0.423, 5.496, 11.923], [4.187, 0.811, 5.947], [7.568, 8.087, 6.049], [6.368, 3.982, 8.126], [7.666, 4.291, 5.85], [6.409, 7.946, 15.451], [9.73, 7.758, 7.53], [5.588, 10.753, 11.611], [4.166, 2.169, 8.141], [9.145, 9.204, 16.113], [9.373, 4.705, 7.784], [5.878, 1.299, 12.775], [3.683, 1.569, 14.207], [1.896, 9.897, 12.458], [4.89, 8.663, 6.402], [2.769, 9.492, 13.702], [9.582, 8.266, 12.025], [4.479, 6.672, 12.252], [6.243, 7.772, 13.861], [7.977, 8.067, 15.852], [3.679, 10.112, 8.241], [10.27, 10.38, 7.258], [7.468, 0.191, 9.319], [9.988, 9.17, 8.271], [6.169, 7.696, 6.858], [6.127, 0.39, 8.423], [5.592, 7.842, 12.403], [4.366, 5.176, 11.584], [9.416, 6.224, 5.5], [9.2, 7.764, 5.995], [9.691, 3.468, 10.153], [2.827, 4.829, 11.293], [5.024, 9.34, 12.194], [0.743, 8.67, 11.86], [1.588, 8.588, 10.322], [8.571, 9.499, 8.949], [10.389, 3.931, 8.797], [4.927, 4.051, 12.571], [8.392, 1.484, 9.412], [7.695, 5.672, 9.606], [2.018, 7.065, 10.307], [6.757, 7.577, 11.324], [9.216, 4.729, 6.154], [3.746, 9.859, 6.621], [6.428, 7.874, 8.481], [5.076, 3.48, 5.992], [2.205, 9.547, 6.08], [0.645, 10.102, 5.924], [0.906, 2.618, 6.255], [0.977, 9.071, 8.892], [0.717, 1.18, 5.452], [5.18, 5.149, 10.188], [3.995, 2.358, 6.521], [5.842, 6.102, 6.56], [2.51, 2.918, 6.129], [4.596, 0.791, 8.904], [4.572, 0.913, 10.503], [0.59, 2.769, 7.875], [10.373, 3.712, 5.578], [2.573, 9.713, 10.955], [10.183, 8.895, 5.229], [8.875, 9.642, 12.331], [6.908, 10.323, 10.772], [7.054, 3.342, 10.606], [10.71, 4.332, 21.842], [1.676, 2.664, 19.608], [6.242, 0.168, 17.558], [3.913, 5.069, 17.436], [1.961, 0.197, 22.135], [7.21, 8.106, 23.232], [3.706, 2.859, 23.235], [7.21, 9.58, 21.843], [9.197, 3.079, 18.822], [10.684, 9.809, 18.958], [7.209, 1.607, 21.65], [9.204, 1.961, 14.941], [2.024, 0.039, 19.99], [5.458, 1.563, 23.608], [1.96, 1.568, 23.608], [4.517, 0.098, 19.207], [7.436, 8.141, 19.927], [10.71, 2.861, 23.235], [3.711, 9.582, 21.849], [9.031, 1.905, 17.033], [7.207, 2.858, 23.234], [1.759, 5.449, 19.962], [1.96, 6.816, 23.608], [10.713, 8.11, 23.236], [3.581, 8.858, 19.695], [3.71, 1.61, 21.649], [6.378, 4.558, 17.68], [5.46, 0.196, 22.134], [5.457, 5.444, 22.128], [5.305, 6.289, 18.483], [7.213, 6.856, 21.646], [5.326, 5.296, 20.078], [8.956, 1.563, 23.606], [9.627, 0.681, 13.368], [6.506, 2.952, 14.944], [5.186, 3.18, 16.904], [8.961, 6.813, 23.601], [1.959, 5.449, 22.132], [8.212, 4.831, 18.379], [1.956, 4.01, 23.661], [5.622, 9.35, 15.891], [8.243, -0.042, 16.736], [10.599, 1.018, 17.857], [5.458, 4.004, 23.656], [3.792, -0.127, 15.25], [1.601, 8.238, 19.111], [10.716, 1.612, 21.651], [3.71, 8.108, 23.234], [7.267, 6.785, 18.517], [3.934, 2.854, 18.534], [6.98, 2.002, 17.54], [9.406, 0.446, 20.025], [8.958, 4.005, 23.657], [9.095, 5.544, 20.065], [10.712, 9.582, 21.848], [10.325, 8.751, 17.153], [8.735, 4.626, 13.325], [7.209, 4.33, 21.842], [10.705, 6.656, 19.358], [8.878, 4.029, 16.391], [5.461, 6.811, 23.601], [3.708, 6.859, 21.648], [10.72, 6.862, 21.649], [1.068, 3.67, 17.002], [8.958, 5.444, 22.13], [9.607, 6.04, 17.658], [3.707, 4.332, 21.846], [8.96, 0.194, 22.135], [5.462, 9.253, 23.659], [8.958, 9.254, 23.66], [1.962, 9.258, 23.665], [2.334, 4.238, 18.463], [5.349, 8.0, 19.879], [2.913, 7.125, 15.47], [9.462, 8.292, 19.681], [8.755, 1.947, 12.089], [3.26, 1.526, 19.635], [4.692, 1.163, 16.587], [10.421, 2.063, 19.774], [5.664, 6.686, 16.139], [3.779, 7.753, 17.974], [8.214, 3.528, 14.642], [4.085, 5.758, 15.663], [10.836, 5.467, 14.635], [0.969, 0.676, 12.678], [7.654, 7.424, 9.799], [4.275, 4.004, 15.214], [5.038, 2.696, 13.768], [2.49, 9.695, 16.566], [10.674, 5.097, 16.415], [2.234, 7.906, 16.937], [7.078, 9.808, 19.056], [9.832, 9.765, 14.79], [9.394, 7.685, 10.527]]}, "run_times": ["melt and quench of 2 cells with the learned potential PET-MAD, 64 runs (166 atoms): 3,446 to 5,649 s each on 4 vCPUs (AMD EPYC).", "r²SCAN relaxation, 128 runs (166 atoms): 92 to 744 s each on 16 vCPUs (AMD EPYC, Intel Xeon).", "HSE06 single point, 4 runs (166 atoms): 446 to 1,304 s each on 16 vCPUs (AMD EPYC, Intel Xeon)."]}